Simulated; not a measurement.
{"material": "amorphous P₀.₆Zr₀.₄O₂.₃ on 4H-SiC", "family": "amorphous insulators on GaN and silicon carbide", "design": {"channel": "4H-SiC", "host": "P", "guest": "Zr", "share": 0.4, "nitrogen": 0}, "what": "band alignment of amorphous P₀.₆Zr₀.₄O₂.₃ on 4H-SiC(0001)", "method": "The line-up is the mean of 10 stacks in r²SCAN, and the insulator's edges are the median of 6 vibrating cells in dielectric-dependent PBE0. All were quenched with the learned potential PET-MAD. The channel's edges are HSE06's, with spin–orbit coupling. The code is our DFT code, but for the channel's lattice and spin–orbit shift and the permittivity, which are VASP's. The interfaces are abrupt, with no interlayer. A stack has a gap if r²SCAN gives it over 0.3 eV at its one k-point. The others are averaged in, and the barriers are unsound if they are the majority. The optical permittivity is from r²SCAN in VASP.", "check_against_measurements": {"summary": "Barriers for holes were compared with 18 photoemission values from three groups, mostly of simple oxides on GaN. A change of insulator within one group's values was 0.63 eV off, against 1.03 eV for predicting no change, but among the metal oxides alone it was hardly better than predicting no change. Barriers for electrons failed the same check (1.6 eV off, no better than no change), and oxynitrides, the interface's own dipole and the other properties are unchecked.", "properties": {"barrier for holes": {"bar": "missed, with an error in a change of 0.63 eV, where 0.5 was allowed and predicting no change gives 1.03", "least_change_taken_as_resolved": "0.65 eV"}}, "failed": {"barrier for electrons": "an error in a change of 1.63 eV, against a bar of 0.50 and 1.60 for predicting no change"}}, "known_limit": "Against 12 measured cases on GaN and SiC, ten of this method's conduction edges were within about 0.8 eV, as often high as low. MgO's was about 3 eV too low, and that of an oxide of Al and Ti 1.5 eV too high. So a change in the barrier for electrons between insulators was no better than predicting none.", "caveats": ["By our own rule, a cell is partly crystallised if its cations' strongest Bragg peak is over half a perfect crystal's. Glassy ones have 0.15 to 0.4 of it, and some lie between.", "The hybrid's gaps of these glasses can miss those of real films by about 2 eV either way. Silica's is 9.9 eV against a measured 8.9 (Afanas'ev and Stesmans, 2000), and MgO's barriers on GaN are 2.3 eV for holes and 0.1 for electrons, against a measured 1.2 and 2.8 (Supardan and colleagues, 2019)."], "percent_of_stacks_with_a_gap": 100.0, "channel_gap_ev": 3.137, "values": {"electron_barrier_ev": 2.052, "hole_barrier_ev": 2.39, "insulator_gap_ev": 7.579, "density_g_cm3": 3.006, "optical_permittivity": 2.72}, "standard_errors_of_sampling": {"electron_barrier_ev": 0.247, "hole_barrier_ev": 0.244, "insulator_gap_ev": 0.137, "density_g_cm3": 0.04, "optical_permittivity": 0.036}, "partly_crystallised_but_counted_with_the_rest": {"stacks": "0 of 10", "cells_of_the_glass": "0 of 6"}, "definitions": "The barrier for holes is the channel's valence edge less the insulator's, and that for electrons is the insulator's conduction edge less the channel's. By our own rule, the glass's valence edge passes over one filled level for every 20 anions, which in oxides usually puts it 0.2 to 0.7 eV under the highest, and with nitrogen can put it further. Its conduction edge passes over up to as many empty levels that are spread over fewer than ten atoms.", "run_times": ["r²SCAN and HSE06 on the channel's crystal in our DFT code (8 atoms): 8 s on 16 vCPUs (Intel Xeon).", "melt, quench and vibrations of the glass with PET-MAD, 6 runs (99 atoms): 1,820 to 2,513 s each on 4 vCPUs (AMD EPYC).", "r²SCAN relaxation of the glass in our DFT code, 6 runs (99 atoms): 142 to 941 s each on 16 vCPUs (AMD EPYC, Intel Xeon).", "levels of the glass in our DFT code, once with HSE06 and twice with dielectric-dependent PBE0, 6 runs (99 atoms): 174 to 318 s each on 16 vCPUs (AMD EPYC).", "melt and quench of the insulator on the channel with PET-MAD, 10 runs (279 atoms): 937 to 1,573 s each on 16 vCPUs (AMD EPYC, Intel Xeon).", "r²SCAN relaxation of the stack in our DFT code, 10 runs (375 atoms): 216 to 715 s each on 16 vCPUs (Intel Xeon)."]}